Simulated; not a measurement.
{"formula": "Rh2WGa", "space_group": "P4/mmm", "property": "plasma frequency and Fermi velocity", "method": {"name": "r²SCAN", "program": "The DFT code and BoltzTraP2 26.3.1", "known_error": "In our tests on 28 metals, its plasma frequencies missed the measured ones by 13% in the median and were mostly too high, most of all in the magnets Fe and FeSn, at 1.7 and 2.6 times the measured."}, "notes": ["BoltzTraP2 interpolated the bands from 315 irreducible k-points. The sums over the Fermi surface are at 300 K, without spin–orbit coupling. The plasma frequency is Drude's, unscreened. All electrons are taken to have one mean free path λ, which isn't calculated. Correlations that make electrons heavier are left out."], "structure": {"cell": {"a": 2.815, "c": 7.086}, "sites": [["Rh", "2g", 0, 0, 0.2645], ["W", "1c", 0.5, 0.5, 0], ["Ga", "1d", 0.5, 0.5, 0.5]], "relaxed_in": "r²SCAN", "starting_structure": "a calculated one from the Alexandria database"}, "values": {"plasma_frequency_eV": 5.47, "rms_fermi_velocity_1e5_m_per_s": 6.88, "resistivity_times_mean_free_path_1e-16_ohm_m2": 12.7, "lowest_plasma_frequency_eV": 5.45, "highest_plasma_frequency_eV": 5.5, "resistivity_times_mean_free_path_along_best_axis_1e-16_ohm_m2": 12.7, "resistivity_times_mean_free_path_along_worst_axis_1e-16_ohm_m2": 12.7}, "ground_state": {"method": "r²SCAN", "program": "dft", "energy_above_hull_meV_per_atom": 15, "magnetic_order": "none"}, "notes_on_the_results": {"notes": ["The plasma frequency is 5.45 eV in the ab plane and 5.50 along c, with a root mean square of 5.47. On their own k-mesh, these sums have 0.34 states per eV and atom at the Fermi level."]}, "run_times": {"this_property": ["r²SCAN single point with band energies, 3 runs (4 atoms, 768 k-points): from 9 s (bands at 135 k-points) to 13 s (bands at 320 k-points) on 4 vCPUs (AMD EPYC), summing to 33 s.", "BoltzTraP2, band interpolation and Boltzmann transport, 2 runs (4 atoms, 6 bands): 12 s (135 irreducible k-points) and 20 s (315 irreducible k-points) on 4 vCPUs (AMD EPYC).", "Together these used 4.3 vCPU-minutes."]}}